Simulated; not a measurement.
{"fragment": "Ni(CH2CHCH2)2", "formula": "NiC6H10", "covered_by": "Cl*, 9 in the cell, or 7.8 a nm²", "face": "NiSi₂(111)", "about": "Part of a network of reactions for the thermal atomic layer deposition of NiSi2 on itself. The slab was cut from the crystal at rev-vdW-DF2's lattice (a = 5.437 Å), and is 10.9 Å thick, with its lowest 50% of atoms held and Si outermost. In rev-vdW-DF2 it had the lowest surface energy of 18 endings of 9 low-index faces that aren't polar, each in its smallest cell, at chemical potentials midway between those of the film's equilibria with its two neighbouring solids. In rev-vdW-DF2's tests of this slab with Cl, CO and an adatom, a finer k-mesh than the energies' moved an energy of adsorption by up to 0.02 eV (2.5%), a wider cell (where the site was the same) by 0.009 eV (1.1%), and more held layers by 0.01 eV (1.2%), where the percentages are of those energies' mean size.", "method": "Plane-wave PAW DFT in our DFT code. rev-vdW-DF2 made the structures and vibrations, from starts that learned potentials proposed, and r²SCAN+rVV10, optB88-vdW and RPBE are single points on those structures. optB88-vdW is close kin to rev-vdW-DF2, so their agreement shows little. RPBE has no dispersion, so it binds large fragments too weakly, to the slab and to each other. A star marks what is adsorbed. Energies are electronic, with no zero-point energy unless they say so. PET-MAD ran with D3 dispersion. The slab is Ni36Si72, with its lowest 54 atoms held, in a cell of 1.15 nm² by 30 Å, with a dipole correction. Its k-mesh is 2×2 shifted for structures and 3×3 shifted for energies, which are extrapolated from a Gaussian smearing of 0.2 eV. Each energy had a search for lower electronic states. rev-vdW-DF2's also tested for a magnet, and the other methods have spin only where it found one. In a bond or a structure the slab's atoms are marked (s) and the layer's (l), and z is from the slab's highest atom under the layer alone. Atoms count as bonded within 1.22 times the sum of their covalent radii plus 0.1 Å, and hollows of different stacking aren't told apart. Wavenumbers are with the slab held still, so by the reduced mass the stretch of a bond to one of its atoms is too low, by up to about half where that atom is much the lighter. The layer is held still too, so the stretch of a heavy atom's bond to one of its light atoms can be several times too low. The layer's copies are spectators, and whatever the equation names is added to them. Every structure has that same count, which stay whole on the slab but are arranged anew, and its energy is taken against the layer alone, as its own search arranged it, which needn't be the lowest way. What is added can squeeze the spectators into the rest of a small cell, which can cost more than on a wide face at this coverage. Only a metal atom that is added, bare or in a complex, may bond to spectators, and not if one of its ligands is their like. Any other bond to one counts as another species, and so as another step. Whether such a layer would form, or last at a process's temperature, isn't tested here.", "the_layer_alone_in_rev-vdW-DF2": {"copies_by_their_bonds": {"Cl to 1 Si": 9}}, "known_errors": ["Against 9 binding energies of H, O and small molecules on Ru, Rh and Ir, derived from measurements, the mean absolute error was 0.33 eV (29% of the mean size) in rev-vdW-DF2, 0.49 (43%) in r²SCAN+rVV10, 0.33 (29%) in optB88-vdW and 0.29 (25%) in RPBE. In rev-vdW-DF2, all of them were too strong. RPBE's error is mostly that of NH₃ and two alkanes, which it binds too weakly or not at all. In rev-vdW-DF2, 7 differences between them of over 0.2 eV (0.61 on average) were 25% off, and 100% had the right sign. So rev-vdW-DF2 missed our pass mark (0.2 eV and 25%, with differences under 50% off and 85% right in sign). Trends between faces are barely tested. No measured case had a halogen, a precursor or a large ligand, or was on Mo or a compound.", "In all 26 whole reactions that were checked against tabulated enthalpies (of metal halides, carbonyls and RuO₄), all four methods put the way from the gaseous precursor to the film too far uphill, by a mean 1.6 to 1.9 eV a molecule (47% to 57% of the mean size). Their spread doesn't show this error, and how it's shared among the steps is unknown.", "That check is of clean faces. Among spectators only two values were checked, water's binding among O on Ru and CO's barrier to burning among O on Rh (with 0.44 of a layer, against the measured 0.5), and the mean absolute error was 0.18 eV (20% of the mean size) in rev-vdW-DF2, 0.33 (37%) in r²SCAN+rVV10, 0.18 (21%) in optB88-vdW and 0.27 (30%) in RPBE. These are too few for a pass.", "A lower arrangement may exist. A fragment that is no step's reactant has seldom had such a start.", "Of 161 random states and tops on covered faces, a search twice as long from another seed found one lower by over 0.1 eV for 29 (18%), by 1.12 eV at most, and only a higher one for 25. It found one for 1 of the 2 that had none.", "In 14 random cases with no spin in the narrower cells, VASP's r²SCAN+rVV10 gave the saddles' heights over their two ends within 0.008 eV of this program's on average (1.0% of their mean size), and 0.04 eV at worst."], "search": "The learned potential PET-MAD relaxed 56 starts, and then 48 changes to the lowest. The starts brought the free molecule down onto the layer or into a hole in it, or took its poses from the clean face, so a lower form may lie behind a barrier. Some were set aside, as it broke up (9 starts); a spectator rose out of contact with the slab (1 start). Another learned potential relaxed the lowest again. DFT relaxed 5 of the proposed structures.", "reaction": "Ni(CH2CHCH2)2(g) → Ni(CH2CHCH2)2*", "its_energy_eV": {"covered": {"rev-vdW-DF2": -0.59, "r²SCAN+rVV10": -0.63, "optB88-vdW": -0.76, "RPBE": 0.08, "range": "0.84 eV, 163% of their mean size (0.17 eV without RPBE)", "signs": "differ, but only by RPBE's"}, "clean": {"rev-vdW-DF2": -2.9, "r²SCAN+rVV10": -3.17, "optB88-vdW": -2.99, "RPBE": -1.52}}, "rise_from_the_clean_face_eV": {"rev-vdW-DF2": 2.31, "r²SCAN+rVV10": 2.54, "optB88-vdW": 2.23, "RPBE": 1.6, "range": "0.94 eV, 43% of their mean size (0.31 eV without RPBE)", "signs": "agree"}, "entrance": {"about": "A rough estimate of what it costs to get through the layer. PET-MAD pressed the molecule through the layer onto the slab and lifted it off in several ways, and DFT relaxed only the highest point of the lowest one or two, with the height of its centre held and springs that keep its bonds from stretching far, which can raise it. A point whose layer then moved by over 0.8 Å is passed over, so the easiest way in may be lower. It lay 2.8 Å from the slab. That is no saddle, it includes any rearranging of the layer, and the factor has no entropy. In rev-vdW-DF2 it takes 1.3 eV/Å to hold it there, so it's on a steep slope, and the top lies elsewhere. The layer moved by up to 0.4 Å in that relaxation, so a point further in may lie higher.", "above_the_free_molecule_eV": {"rev-vdW-DF2": 1.75, "r²SCAN+rVV10": 1.57, "optB88-vdW": 1.66, "RPBE": 3.58, "range": "2.01 eV, 94% of their mean size (0.18 eV without RPBE)", "signs": "agree"}, "°C": [200, 300, 400], "log10_Boltzmann_factor": {"rev-vdW-DF2": [-18.7, -15.4, -13.1], "r²SCAN+rVV10": [-16.8, -13.8, -11.8], "optB88-vdW": [-17.7, -14.6, -12.5], "RPBE": [-38.1, -31.5, -26.8], "range": [21.3, 17.7, 15.0], "range_without_RPBE": [1.9, 1.6, 1.3]}}, "in_rev-vdW-DF2": {"bonded": "it lies clear of the slab", "bonded_on_the_clean_face": "Ni to 1 Ni and 2 Si; C to 1 Si (×2)", "bonds_to_the_slab_Å": "none, and the nearest contact is 4.37 Å", "own_bonds_Å": {"Ni1–C2": 2.03, "Ni1–C5": 1.96, "C2–C5": 1.41, "Ni1–C7": 2.02, "C5–C7": 1.41, "Ni1–C10": 2.03, "Ni1–C13": 1.96, "C10–C13": 1.41, "Ni1–C15": 2.02, "C13–C15": 1.41}, "bader_charge_e": 0.28, "bader_charges_e": {"Ni1": 0.58, "C2": -0.14, "C5": -0.08, "C7": -0.14, "C10": -0.14, "C13": -0.08, "C15": -0.14}, "work_function_eV": {"the_layer_alone": 5.79, "with_it": 4.92}, "moment_of_the_cell_μB": 0.25, "wavenumbers_cm-1": "29 39 48 52 69 74 139 140 144 329 362 375 378 397 454 507 515 677 737 744 751 855 886 887 896 898 904 982 996 1006 1011 1205 1206 1212 1214 1379 1380 1450 1455 1482 1486 3020 3021 3023 3024 3059 3060 3115 3115 3117 3117", "to_the_nearest_spectators_Å": ["H6–Cl(l) 2.72", "H14–Cl(l) 2.72", "H6–Cl(l) 2.86"], "structure_Å": "Ni1 0.00 0.00 5.10; C2 -0.31 2.00 5.28; H3 -0.94 2.54 4.58; H4 -0.60 2.07 6.34; C5 1.02 1.67 4.92; H6 1.35 1.87 3.90; C7 1.77 0.77 5.71; H8 1.66 0.74 6.80; H9 2.72 0.38 5.32; C10 -1.88 -0.73 5.28; H11 -2.67 -0.46 4.58; H12 -2.10 -0.52 6.34; C13 -0.94 -1.72 4.92; H14 -0.95 -2.10 3.90; C15 0.22 -1.92 5.71; H16 0.19 -1.81 6.80; H17 1.03 -2.54 5.32; Cl(l) 1.08 3.87 2.07; Cl(l) -2.81 -2.87 2.07; Cl(l) 3.03 0.46 2.08"}, "notes": ["Ni(CH2CHCH2)2* is bound differently on the clean face (Ni to 1 Ni and 2 Si; C to 1 Si (×2)), so the two faces' values are of unlike states."], "doubts": ["Some of these results are doubtful; see the notes after them."], "notes_on_the_results": {"doubts": ["On PET-MAD 9 of 56 starts of Ni(CH2CHCH2)2* broke up, so it may split where it reaches the slab, as most of those starts put it in a ready hole in the layer. Its state is only the lowest that stayed whole."]}, "run_times": ["a search for a fragment's layers with the learned potential PET-MAD (126 atoms): 3,204 s on 16 vCPUs (AMD EPYC).", "anneals by molecular dynamics, and relaxations with a learned potential, and not DFT (117 atoms): 28 s on one shared H100.", "relaxations with a learned potential, and not DFT, 2 runs (117 to 134 atoms): 1 s each on one shared H100.", "rev-vdW-DF2 relaxation of a slab in our DFT code, 6 runs (117 to 134 atoms): 87 to 2,432 s each on 16 vCPUs (AMD EPYC, Intel Xeon).", "rev-vdW-DF2 single point on a slab in our DFT code, with a search for lower electronic states, 3 runs (117 atoms): 42 to 847 s each on 16 vCPUs (AMD EPYC, Intel Xeon).", "a search for a fragment's poses with the learned potential PET-MAD (125 atoms): 778 s on 16 vCPUs (AMD EPYC).", "a search for a fragment's poses among spectators with the learned potential PET-MAD (134 atoms): 1,397 s on 16 vCPUs (AMD EPYC).", "r²SCAN+rVV10 single point on a slab in our DFT code, with a search for lower electronic states, 2 runs (117 to 134 atoms): 245 to 300 s each on 16 vCPUs (AMD EPYC).", "optB88-vdW single point on a slab in our DFT code, with a search for lower electronic states, 2 runs (117 to 134 atoms): 77 s each on 16 vCPUs (AMD EPYC).", "RPBE single point on a slab in our DFT code, with a search for lower electronic states, 2 runs (117 to 134 atoms): 54 to 60 s each on 16 vCPUs (AMD EPYC).", "rev-vdW-DF2 single point on a slab in our DFT code, with a search for lower electronic states, 2 runs (134 atoms): 182 to 600 s each on 32 vCPUs (AMD EPYC, Intel Xeon).", "rev-vdW-DF2 force constants of an adsorbate by finite differences in our DFT code, 3 runs (134 atoms): 1,218 to 1,531 s each on 16 vCPUs (AMD EPYC).", "r²SCAN+rVV10 single point on a slab in our DFT code, with a search for lower electronic states (134 atoms): 791 s on 32 vCPUs (Intel Xeon).", "optB88-vdW single point on a slab in our DFT code, with a search for lower electronic states (134 atoms): 369 s on 32 vCPUs (Intel Xeon).", "RPBE single point on a slab in our DFT code, with a search for lower electronic states (134 atoms): 213 s on 32 vCPUs (AMD EPYC).", "rev-vdW-DF2 relaxation with a molecule's height held in our DFT code, with the learned potential PET-MAD choosing the steps, 2 runs (134 atoms): 192 to 255 s each on 16 vCPUs (AMD EPYC)."]}